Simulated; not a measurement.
{"formula": "NiSbBO5", "space_group": "C2/c", "property": "refractive index and optical absorption", "method": {"name": "r²SCAN+U by independent particles, moved to HSE06's gap, without excitons, local fields, phonons or spin–orbit coupling", "program": "dft", "known_error": "We have no test on magnets, and in our tests on 54 other crystals with direct gaps over 1.2 eV, it missed the refractive index measured below the gap by 3% on average."}, "notes": ["In a magnet one shift for all transitions is crude, and those within an ion's own shell, which colour many such crystals, are missing. If p, d or f levels of Sb form a band edge, spin–orbit coupling mixes them, which can brighten a weak or forbidden transition, though not one that parity forbids, and can shrink the spread between polarisations.", "The onsets share the error of HSE06's gap. In our tests on 44 magnetic insulators of 3d metals, HSE06 missed the measured gap, mostly an edge of absorption, by 0.7 eV on average, and was usually too wide.", "The remaining notes are on the crystal's structure and ground state.", "In our tests on oxides of divalent Mn or Ni, the gap in r²SCAN with a U was mostly too narrow, by up to 1.8 eV.", "r²SCAN+U can choose the wrong magnetic order, or give one to a crystal that really has none."], "structure": {"cell": {"a": 6.263, "b": 7.943, "c": 7.098, "beta": 115.38}, "sites": [["Ni", "4e", 0, 0.3529, 0.25], ["Sb", "4a", 0, 0, 0], ["B", "4e", 0, 0.6845, 0.25], ["O", "4e", 0, 0.1056, 0.25], ["O", "8f", 0.1238, 0.2095, 0.6563], ["O", "8f", 0.1633, 0.4361, 0.9086]], "relaxed_in": "r²SCAN+U (U = 2.4 eV on Ni)", "starting_structure": "a calculated one from the Alexandria database"}, "values": {"refractive_index_at_long_wavelengths": 1.9, "electronic_permittivity": 3.61, "refractive_index_at_589_nm": 1.93, "refractive_index_at_589_nm_by_polarisation": {"at 12° from c": 1.87, "along b": 1.96, "at 37° from a": 1.96}, "birefringence_at_long_wavelengths": 0.08, "birefringence_at_589_nm": 0.089, "abbe_number": 40, "onset_of_direct_absorption_at_1_per_μm_eV": 4.72, "onset_above_band_gap_eV": 0.08, "onset_of_direct_absorption_at_10_per_μm_eV": 4.93, "direct_absorption_at_589_nm_per_μm": 0, "efficiency_of_an_ideal_solar_cell_0.5_μm_thick_by_direct_absorption_percent": 0.0}, "ground_state": {"method": "r²SCAN+U", "program": "dft", "energy_above_hull_meV_per_atom": 137, "magnetic_order": "antiferromagnetic"}, "notes_on_the_results": {"notes": ["Every transition is moved up by 1.15 eV, which makes the least direct gap 4.64 eV, as in HSE06. That is also its band gap.", "The transition across r²SCAN+U's least direct gap, at Γ, is weak: its Kane energy 2|p|²/m is 0.17 eV, as a mean over polarisations. The first transition at that point whose mean Kane energy is 1 eV or more lies 0.68 eV higher.", "Some polarisation reaches 1 per μm at 4.69 eV, and at 4.81 eV all of them do, a spread of 0.11 eV. The first polarisation lies at 37° from a and the last at 12° from c, 90° apart.", "Up to 12 eV, the mean ε₂, smoothed by 0.1 eV, has peaks of 1.4 at 5.2 eV and 2.3 at 7.6 eV."]}, "run_times": {"this_property": ["HSE06 single point with band energies (16 atoms, 45 k-points, bands at 6 k-points, spin-polarised): 53 s on 16 vCPUs (AMD EPYC).", "r²SCAN+U single point with independent-particle optics (16 atoms, 294 k-points, 147-point k-mesh for the optics, 116 bands, k·p interpolation between the k-points, spin-polarised): 59 s on 16 vCPUs (AMD EPYC).", "r²SCAN+U single point with independent-particle optics (16 atoms, 294 k-points, 1 k-point for the optics, 34 empty bands, spin-polarised): 68 s on 16 vCPUs (AMD EPYC).", "Together these used 48 vCPU-minutes."]}}